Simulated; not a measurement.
{"formula": "SrBi6V4O20", "space_group": "P-1", "property": "band gap", "method": {"name": "HSE06, without phonons or spin–orbit coupling, but for the values that name the coupling", "program": "dft"}, "notes": ["HSE06's band edges were sought on its k-mesh, at points where the ground state's bands lie at or near their edges, and where its own levels pointed to a narrower gap. So a place that symmetry doesn't fix is usually taken from those bands, and is only rough.", "The change that spin–orbit coupling makes to the gap is from HSE06 made self-consistent with it.", "HSE06's band edges weren't searched for again with the coupling, so its gap with that may really be narrower.", "Coordinates of k are in the reciprocal axes of the conventional cell."], "caution": "The crystal's structure or ground state is in some doubt; see the notes after the results.", "structure": {"cell": {"a": 7.149, "b": 7.95, "c": 9.384, "alpha": 106.65, "beta": 93.75, "gamma": 112.68}, "sites": [["Sr", "1a", 0, 0, 0], ["Bi", "2i", 0.2008, 0.7104, 0.6705], ["Bi", "2i", 0.3438, 0.1264, 0.519], ["Bi", "2i", 0.4235, 0.7913, 0.0713], ["V", "2i", 0.0533, 0.275, 0.7596], ["V", "2i", 0.3446, 0.3945, 0.2607], ["O", "2i", 0.0529, 0.791, 0.4258], ["O", "2i", 0.1059, 0.2439, 0.2741], ["O", "2i", 0.1296, 0.8314, 0.1447], ["O", "2i", 0.1692, 0.5254, 0.837], ["O", "2i", 0.2318, 0.1804, 0.7575], ["O", "2i", 0.3345, 0.9097, 0.8959], ["O", "2i", 0.3541, 0.3048, 0.0751], ["O", "2i", 0.3745, 0.6313, 0.3143], ["O", "2i", 0.4453, 0.9636, 0.6281], ["O", "2i", 0.4691, 0.6257, 0.6305]], "relaxed_in": "r²SCAN", "starting_structure": "a calculated one from the Materials Project"}, "values": {"band_gap_eV": 4.04, "gap_type": "indirect", "valence_top_at": "zone-boundary point k = (0, 0.5, 0)", "conduction_bottom_at": "near k = (0.14, 0.05, −0.47)", "least_direct_gap_eV": 4.14, "least_direct_gap_at": "near k = (0.24, 0.1, −0.33)", "band_gap_with_spin_orbit_eV": 3.8, "least_direct_gap_with_spin_orbit_eV": 3.84}, "ground_state": {"method": "r²SCAN", "program": "dft", "energy_above_hull_meV_per_atom": 0, "band_gap_eV": 3.16, "band_gap_with_spin_orbit_eV": 2.98, "magnetic_order": "none"}, "notes_on_the_results": {"notes": ["The remaining notes are on the crystal's structure and ground state.", "The ground state's band edges weren't searched for again with spin–orbit coupling, so its gap with that may be too wide."], "on_the_method": {"known_error": "In our tests on 35 oxides of early transition metals to which it gave over 4 eV, HSE06's gap was always wider than the measured one, mostly an edge of absorption, by 1.0 eV on average."}}, "run_times": {"this_property": ["HSE06 single point with band energies, 2 runs (31 atoms): 46 s (12 k-points, bands at 3 k-points) and 53 s (18 k-points, bands at 4 k-points) on 16 vCPUs (AMD EPYC).", "HSE06+SOC single point with band energies (31 atoms, 12 k-points, bands at 3 k-points): 12 min on 8 vCPUs (AMD EPYC).", "Together these used 2.1 vCPU-hours."]}}